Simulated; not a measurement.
{"formula": "Ag2ZnSiO4", "space_group": "I-4", "property": "dielectric response", "method": {"name": "r²SCAN perturbation theory, at 0 K", "program": "dft", "known_error": "In our tests against measurements, in r²SCAN, electronic permittivities under 5, in transition metals' compounds, were typically 10% off (4 crystals), and static ones under 20 were 4% off (85, mostly measured at room temperature)."}, "notes": ["In our tests on crystals that have gaps under 1.5 eV and no Pb or Bi, the electronic permittivity was up to 40% off.", "The indices and the reflectance, at normal incidence, hold well below the gap and above the vibrations, and the polarisability is by Clausius and Mossotti's relation. A single permittivity is a mean over directions, and the single index and the reflectance follow from the mean electronic permittivity. The principal indices are listed lowest first, and the birefringence is their spread.", "Tensors have x along a and y in the plane of a and b, and a Born tensor is that of the atom at its site's listed position, with a row for each direction of the field. An element's sites are numbered in the structure's order.", "The listed frequencies are harmonic, at Γ and transverse, with each degenerate set given once. Stability away from Γ wasn't calculated.", "The static permittivity is for a cell that keeps its shape, so it leaves out any part from a piezoelectric strain.", "The remaining notes are on the crystal's structure and ground state.", "r²SCAN puts Cu's and Ag's filled d levels too high, so such a compound's gap is typically 0.8 to 1.5 eV too narrow, and can close."], "caution": "Some of these results are doubtful; see the notes after them.", "structure": {"cell": {"a": 4.996, "c": 8.272}, "sites": [["Ag", "2a", 0, 0, 0], ["Ag", "2c", 0, 0.5, 0.25], ["Zn", "2b", 0, 0, 0.5], ["Si", "2d", 0, 0.5, 0.75], ["O", "8g", 0.1519, 0.2773, 0.6376]], "relaxed_in": "r²SCAN", "starting_structure": "a calculated one from the Alexandria database"}, "values": {"static_permittivity": 10.4, "electronic_permittivity": 4.09, "ionic_permittivity": 6.31, "refractive_index": 2.02, "principal_refractive_indices": [1.994, 2.035, 2.035], "birefringence": 0.041, "reflectance_below_the_gap": 0.114, "electronic_polarisability_Å3_per_formula_unit": 12.5, "static_permittivity_tensor": [[9.1, 0, 0], [0, 9.1, 0], [0, 0, 13.0]], "electronic_permittivity_tensor": [[4.14, 0, 0], [0, 4.14, 0], [0, 0, 3.97]], "born_charges_e": [{"site": "Ag1", "mean": 1.29, "tensor": [[1.34, 0.02, 0], [-0.02, 1.34, 0], [0, 0, 1.2]]}, {"site": "Ag2", "mean": 1.34, "tensor": [[1.49, 0.02, 0], [-0.02, 1.49, 0], [0, 0, 1.03]]}, {"site": "Zn", "mean": 2.22, "tensor": [[2.2, 0.02, 0], [-0.02, 2.2, 0], [0, 0, 2.26]]}, {"site": "Si", "mean": 3.12, "tensor": [[3.16, -0.11, 0], [0.11, 3.16, 0], [0, 0, 3.06]]}, {"site": "O", "mean": -1.99, "tensor": [[-1.92, 0.22, 0.25], [0.2, -2.18, -0.42], [0.2, -0.36, -1.89]]}], "infrared_active_frequencies_cm-1": [47, 47, 75, 130, 200, 235, 296, 442, 480, 519, 870, 885], "permittivity_that_each_adds": [0.18, 1.0, 0.74, 0.45, 1.37, 0.98, 0.55, 0.1, 0.01, 0.4, 0.18, 0.35], "other_optical_frequencies_cm-1": [354, 420, 854], "highest_polar_longitudinal_frequency_cm-1": 947}, "ground_state": {"method": "r²SCAN", "program": "dft", "energy_above_hull_meV_per_atom": 14, "magnetic_order": "none"}, "notes_on_the_results": {"notes": ["The least direct gap is only 1.26 eV in r²SCAN, whose gaps are usually too narrow, so the electronic permittivity and the figures that follow from it may be too large. In our tests r²SCAN's ε∞ was 7% above measurement in GaAs, but 29% in Cu₂O, whose band edge has d states.", "Of the 6.31 that the ions add to the mean permittivity, 1.37 comes from the vibration at 200 cm⁻¹ (kinetic energy 67% O, 14% Ag and 12% Zn), 1.00 from that at 47 cm⁻¹ (86% Ag) and 0.98 from that at 235 cm⁻¹ (47% O and 45% Zn). The lowest vibration that adds 0.1 or more is at 47 cm⁻¹ (84% Ag and 12% O), and adds 0.18. The polar vibrations' mean frequency, weighted by what each adds and taken over inverse squares, is 92 cm⁻¹.", "The lowest optical vibration's kinetic energy is 84% Ag and 12% O, and the highest one's 60% O and 39% Si."]}, "run_times": {"this_property": ["r²SCAN DFPT Γ-point phonons, permittivity and Born charges with their ground state (8 atoms, 245 k-points, further k-points of its own for the field's response): 46 s on 16 vCPUs (AMD EPYC)."]}}